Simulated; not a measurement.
{"formula": "BaAgInTe3", "space_group": "P2_1/m", "property": "Bader charges", "method": {"name": "r²SCAN+rVV10, with Bader's analysis of the density", "program": "our DFT code", "known_error": "In our tests on over 100 crystals, our DFT code's and VASP's mean charges of an element differed by 0.01 e in the median, and by about 0.3 e at most, in perchlorates, where our DFT code's match a calculation with all the electrons."}, "notes": ["Sites are numbered by element in the order of the structure's list, and are given only where an element's atoms differ by 0.05 e or more.", "A Bader charge is not an oxidation state: in a salt it's usually smaller, and in an alloy it also counts how the atoms share the space.", "Our own script averages the atoms' charges, and gives any maximum of the density on a bond between two like atoms of a non-metal or metalloid to those atoms.", "The values leave out spin–orbit coupling.", "The remaining notes are on the crystal's structure and ground state.", "r²SCAN+rVV10 puts Cu's and Ag's filled d levels too high, so such a compound's gap is typically 0.6 to 1.1 eV too narrow, and can close.", "With spin–orbit coupling a gap in r²SCAN+rVV10 is usually too narrow, so it needn't be nearer the real one than the gap without."], "structure": {"cell": {"a": 8.819, "b": 4.626, "c": 10.461, "beta": 98.12}, "sites": [["Ag", "2e", 0.086, 0.25, 0.4691], ["Ba", "2e", 0.3681, 0.25, 0.2303], ["In", "2e", 0.2154, 0.25, 0.805], ["Te", "2e", 0.3929, 0.25, 0.6085], ["Te", "2e", 0.697, 0.25, 0.0396], ["Te", "2e", 0.9113, 0.25, 0.6885]], "relaxed_in": "r²SCAN+rVV10", "starting_structure": "a calculated one from the Alexandria database"}, "values": {"mean_charges_e": {"Ag": 0.14, "Ba": 1.41, "In": 0.83, "Te": -0.8}, "charges_of_unlike_sites_e": {"Te1": -0.84, "Te2": -0.9, "Te3": -0.65}, "mean_basin_volumes_Å3": {"Ag": 22.1, "Ba": 28.9, "In": 24.1, "Te": 44.5}}, "ground_state": {"method": "r²SCAN+rVV10", "program": "our DFT code", "energy_above_hull_meV_per_atom": 55, "magnetic_order": "none"}, "run_times": {"this_property": ["Our DFT code, r²SCAN+rVV10 single point with Bader charges (12 atoms, 96 k-points): 17 s on 16 vCPUs (AMD EPYC)."]}}